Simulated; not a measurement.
{"material": "amorphous SiO₂/largely crystalline HfO₂ with an oxide layer of 50% P and 50% W", "family": "dipole layers between amorphous silica and largely crystalline hafnia", "design": {"dopant": "W", "codopant": "P", "share": 50}, "added_cations_1e14_per_cm2": {"P": 3.63, "W": 3.63}, "method": "Learned potentials made this structure. NEP89 quenched the two films, and PET-MAD relaxed them, and then, with every mass set to 25 u, melted the middle of the stack at 5000 K, held it at 3200 K for 4.5 ps, cooled it to 1400 K in 9 ps and then to 100 K, and relaxed it. r²SCAN at 500 eV (PAW, Γ point, dipole correction) then relaxed it for up to 12 steps, towards 0.12 eV/Å. Atoms tagged 0 stayed where the potentials put them, and those tagged 2 moved as one body. The undoped stacks' and crystalline oxides' values were calculated beforehand in the DFT code, with the same PAW files. A threshold shift is the vacuum step of a blank, which is the same stack with a layer of HfO₂, less this stack's. In trials with P alone, no chain of bonds joined the silica to the hafnia in 3 of 16 cells. The shift of such a cell is that of two separate faces with the oxide between them, and not of a bonded gate stack.", "check_against_measurements": "This method missed its check: for six elements, differences between mean shifts were 0.32 V off, where 0.25 was allowed and predicting no change gives 0.44. That supports a large change's direction, and not its size. The other quantities are unchecked. No measured shift was compared for P. No measured shift was compared for W.", "limits": "There is no silicon channel, gate metal or fixed charge, and the layer was put at the interface by hand. The potentials have no explicit long-range electrostatics. PET-MAD's energies favour large dipoles more than r²SCAN's do, so it probably exaggerates differences between layers. The slab's free faces can set its gap. The melt's height is fixed by an assumed volume for each oxide, which the added thickness mostly repeats.", "note": "This is one small glass. Its step scatters from glass to glass by 0.6 to 1.2 V, depending on the layer, so only the mean of many is a prediction. A state's shares are as the DFT code divides it among the atoms, and another division would give other shares.", "zero_of_the_shifts": "The blank only adds HfO₂ to HfO₂, which should shift nothing, yet its vacuum step lies 0.26 ± 0.05 V from that of the stack with no layer, for an unknown cause. So the zero of these shifts is unsure by about that much, and those from the blank were mostly more negative than the measured ones.", "threshold_shift_of_all_cells_V": {"mean": -0.335, "standard_error": 0.097, "cells": 124, "mean_from_the_stack_with_no_layer": -0.058}, "r2SCAN": {"vacuum_step_hafnia_less_silica_eV": -0.59, "slab_gap_eV": 2.375, "highest_filled_state_shares": {"Si": 0.0, "O": 0.95, "Hf": 0.05, "W": 0.0, "P": 0.0}, "lowest_empty_state_shares": {"Si": 0.02, "O": 0.39, "Hf": 0.03, "W": 0.56, "P": 0.0}, "threshold_shift_V": -1.037, "largest_force_left_eV_per_angstrom": 0.097, "dopants": {"P": {"effective_coordination_number": 3.97, "oxygen_bond_angstrom": 1.538, "share_of_its_oxygens_on_Si": 0.12, "share_of_its_oxygens_on_Hf": 0.75}, "W": {"effective_coordination_number": 4.04, "oxygen_bond_angstrom": 1.809, "share_of_its_oxygens_on_Si": 0.22, "share_of_its_oxygens_on_Hf": 0.44}}, "Si_O_Si_bridges": 45, "oxygens_on_one_Si": 6, "O_O_bonds": 0}, "structure_from_the_learned_potentials": {"cell_angstrom": [10.5, 10.5, 31.0], "elements": "Si Si O O Si O O Si O Si Si Si O O O O Si Si O O O O Si O O O O O Si O Si O O O O O Si O Si O Si O O O O O O O O O Si O Si Si Si Si O Si O O O O O Si Si O O O O O O Si O O O O O O Hf O O O O O Hf O O Hf O Hf O O Hf O O O Hf Hf O Hf Hf O O Hf O O O O Hf Hf O Hf Hf Hf O O O O Hf O O O O O O O Hf O Hf Hf O O Hf O O O O Hf Hf Hf O Hf O O O O W P O O P O O O W O O O W O W O O P O O O O O O P O O O", "tags": "100111101110010111010010101001011010100111000111111010001110000100111010112212212112222221111121121222211212222121211112221111112122212121211122111111111111111111111111111111", "positions_angstrom": [[7.245, 7.142, 13.233], [10.06, 7.42, 6.499], [2.42, 7.739, 7.637], [3.627, 8.048, 9.934], [9.742, 0.274, 13.078], [0.717, 3.567, 9.615], [6.263, 5.986, 13.713], [6.4, 3.985, 7.045], [5.924, 10.476, 10.981], [1.971, 1.51, 12.295], [8.41, 2.167, 11.376], [7.18, 6.887, 6.193], [9.618, 8.591, 7.551], [3.362, 1.192, 13.087], [2.889, 2.609, 8.562], [0.67, 9.404, 9.773], [0.597, 3.753, 11.205], [7.324, 4.524, 9.891], [6.654, 5.325, 6.103], [0.328, 5.262, 11.702], [2.307, 5.9, 5.842], [6.117, 7.909, 5.462], [4.75, 5.023, 11.346], [0.992, 3.598, 7.036], [3.998, 4.14, 10.236], [8.722, 7.001, 5.633], [9.917, 7.429, 10.592], [6.251, 1.048, 8.609], [8.091, 9.01, 7.916], [4.925, 4.079, 12.637], [3.432, 8.661, 8.488], [2.051, 0.783, 10.847], [0.694, 1.002, 13.162], [0.709, 1.144, 8.483], [6.112, 5.445, 10.502], [4.889, 4.062, 7.615], [9.476, 6.087, 11.32], [2.571, 5.163, 8.316], [4.986, 8.916, 6.087], [1.708, 8.011, 11.793], [1.584, 0.156, 9.414], [9.97, 9.498, 12.122], [0.806, 8.001, 5.595], [0.138, 6.085, 7.26], [6.625, 2.439, 6.464], [8.444, 1.18, 12.684], [8.334, 1.103, 10.172], [8.572, 6.476, 12.605], [7.263, 3.225, 10.915], [8.707, 5.26, 10.192], [3.279, 7.774, 11.475], [2.778, 10.134, 8.48], [0.349, 8.603, 11.111], [1.266, 2.675, 8.37], [3.678, 4.028, 8.682], [6.469, 0.862, 6.984], [3.857, 6.309, 11.794], [5.559, 9.528, 12.236], [1.396, 9.822, 16.544], [7.447, 4.266, 8.245], [7.717, 10.283, 6.928], [4.834, 8.659, 7.693], [3.55, 8.438, 5.4], [7.004, 0.26, 9.81], [1.484, 5.181, 7.09], [7.299, 7.582, 7.678], [1.829, 3.1, 12.039], [7.667, 9.349, 9.415], [9.791, 2.912, 11.579], [5.354, 0.035, 6.06], [4.066, 8.933, 12.288], [2.321, 7.546, 6.023], [2.568, 2.315, 19.712], [9.143, 2.309, 19.245], [3.705, 4.343, 25.548], [6.15, 7.837, 25.596], [8.113, 0.859, 21.755], [6.47, 6.085, 23.784], [7.587, 0.837, 24.064], [2.161, 6.157, 20.016], [3.749, 6.082, 23.588], [4.118, 0.623, 17.937], [2.358, 7.914, 21.884], [9.004, 9.585, 23.587], [7.587, 4.336, 24.07], [8.958, 7.838, 25.545], [3.704, 0.838, 25.539], [2.338, 7.834, 24.066], [6.145, 0.833, 25.589], [1.422, 4.057, 20.407], [4.882, 7.802, 21.381], [2.638, 0.634, 21.995], [8.751, 9.496, 21.383], [7.816, 5.991, 19.557], [8.952, 0.839, 25.54], [7.023, 3.182, 19.934], [1.374, 8.06, 20.08], [10.252, 6.085, 25.173], [0.069, 8.897, 18.501], [2.338, 4.336, 24.07], [5.003, 9.583, 25.168], [6.469, 2.587, 23.782], [1.224, 9.586, 23.786], [6.111, 4.942, 18.694], [4.471, 7.886, 16.074], [6.149, 4.332, 25.6], [2.656, 2.488, 16.483], [8.997, 2.59, 23.588], [5.001, 6.084, 25.176], [2.335, 0.837, 24.068], [3.748, 2.593, 23.589], [8.663, 6.016, 21.46], [7.59, 7.835, 24.069], [6.251, 10.155, 18.817], [1.219, 6.085, 23.779], [0.164, 9.76, 21.017], [2.204, 4.254, 18.384], [7.813, 7.831, 21.985], [8.837, 2.763, 21.32], [8.956, 4.343, 25.546], [3.751, 9.583, 23.583], [1.218, 2.586, 23.778], [2.645, 9.638, 19.87], [0.172, 6.216, 18.09], [2.531, 4.452, 21.921], [9.893, 7.409, 20.442], [1.398, 0.781, 20.506], [7.899, 9.098, 19.408], [10.251, 9.585, 25.175], [3.801, 6.161, 21.438], [0.9, 7.833, 25.596], [0.894, 0.837, 25.597], [5.0, 2.586, 25.174], [4.862, 3.35, 18.123], [0.899, 4.333, 25.596], [7.742, 4.335, 22.016], [3.708, 7.836, 25.538], [3.971, 9.54, 21.487], [10.249, 2.586, 25.172], [8.933, 7.371, 18.617], [5.451, 10.472, 20.512], [3.356, 9.474, 16.934], [6.474, 9.584, 23.776], [8.998, 6.087, 23.587], [3.841, 0.07, 15.272], [2.365, 7.828, 17.998], [5.93, 4.154, 14.294], [4.449, 0.938, 14.178], [6.581, 8.28, 12.274], [0.362, 2.352, 21.169], [0.312, 10.138, 17.599], [0.826, 0.777, 18.446], [4.287, 6.097, 17.897], [7.629, 8.101, 14.509], [3.401, 2.383, 18.015], [7.638, 3.77, 17.672], [5.058, 2.242, 14.614], [5.561, 4.617, 15.922], [1.947, 6.001, 17.705], [9.286, 10.174, 14.5], [8.333, 9.226, 15.771], [2.043, 5.815, 16.026], [6.539, 6.82, 17.485], [7.758, 2.635, 18.674], [7.528, 3.563, 14.196], [7.078, 1.346, 18.184], [9.055, 7.845, 16.624], [9.459, 10.43, 16.95], [4.932, 8.599, 18.269], [10.066, 4.669, 20.902], [5.088, 7.302, 17.354], [5.097, 5.198, 20.338], [6.874, 9.731, 16.598], [5.582, 0.064, 13.522]]}, "structure_after_r2SCAN": {"cell_angstrom": [10.5, 10.5, 31.0], "elements": "Si Si O O Si O O Si O Si Si Si O O O O Si Si O O O O Si O O O O O Si O Si O O O O O Si O Si O Si O O O O O O O O O Si O Si Si Si Si O Si O O O O O Si Si O O O O O O Si O O O O O O Hf O O O O O Hf O O Hf O Hf O O Hf O O O Hf Hf O Hf Hf O O Hf O O O O Hf Hf O Hf Hf Hf O O O O Hf O O O O O O O Hf O Hf Hf O O Hf O O O O Hf Hf Hf O Hf O O O O W P O O P O O O W O O O W O W O O P O O O O O O P O O O", "tags": "100111101110010111010010101001011010100111000111111010001110000100111010112212212112222221111121121222211212222121211112221111112122212121211122111111111111111111111111111111", "positions_angstrom": [[7.457, 7.268, 13.391], [10.06, 7.42, 6.499], [2.42, 7.739, 7.637], [3.645, 8.09, 9.944], [9.812, 0.292, 13.136], [0.739, 3.565, 9.626], [6.406, 6.13, 13.773], [6.4, 3.985, 7.045], [6.024, 10.532, 11.027], [2.067, 1.537, 12.305], [8.469, 2.175, 11.374], [7.18, 6.887, 6.193], [9.618, 8.591, 7.551], [3.401, 1.211, 13.193], [2.889, 2.609, 8.562], [0.671, 9.516, 9.904], [0.649, 3.759, 11.222], [7.37, 4.552, 9.893], [6.654, 5.325, 6.103], [0.38, 5.266, 11.71], [2.307, 5.9, 5.842], [6.117, 7.909, 5.462], [4.8, 5.067, 11.318], [0.992, 3.598, 7.036], [4.02, 4.166, 10.231], [8.722, 7.001, 5.633], [10.051, 7.446, 10.617], [6.251, 1.048, 8.609], [8.091, 9.01, 7.916], [5.046, 4.18, 12.625], [3.432, 8.661, 8.488], [2.196, 0.84, 10.84], [0.766, 1.012, 13.117], [0.709, 1.144, 8.483], [6.143, 5.475, 10.449], [4.889, 4.062, 7.615], [9.548, 6.123, 11.341], [2.571, 5.163, 8.316], [4.986, 8.916, 6.087], [1.817, 8.107, 11.865], [1.624, 0.2, 9.445], [10.012, 9.429, 12.29], [0.806, 8.001, 5.595], [0.138, 6.085, 7.26], [6.625, 2.439, 6.464], [8.512, 1.16, 12.662], [8.384, 1.145, 10.136], [8.705, 6.55, 12.653], [7.33, 3.254, 10.921], [8.733, 5.324, 10.215], [3.374, 7.833, 11.502], [2.778, 10.134, 8.48], [0.419, 8.638, 11.212], [1.266, 2.675, 8.37], [3.678, 4.028, 8.682], [6.469, 0.862, 6.984], [3.912, 6.347, 11.777], [5.702, 9.608, 12.314], [1.786, 10.012, 16.815], [7.447, 4.266, 8.245], [7.717, 10.283, 6.928], [4.834, 8.659, 7.693], [3.55, 8.438, 5.4], [7.051, 0.293, 9.81], [1.484, 5.181, 7.09], [7.299, 7.582, 7.678], [1.898, 3.124, 12.042], [7.684, 9.367, 9.412], [9.843, 2.923, 11.6], [5.354, 0.035, 6.06], [4.24, 8.939, 12.303], [2.321, 7.546, 6.023], [2.988, 2.461, 19.942], [9.515, 2.534, 19.512], [4.154, 4.512, 25.831], [6.599, 8.006, 25.878], [8.558, 1.02, 22.022], [6.919, 6.254, 24.066], [8.036, 1.006, 24.346], [2.588, 6.336, 20.277], [4.198, 6.251, 23.87], [4.498, 0.797, 18.136], [2.777, 8.087, 22.154], [9.453, 9.754, 23.87], [8.037, 4.505, 24.352], [9.407, 8.006, 25.827], [4.153, 1.007, 25.822], [2.788, 8.003, 24.348], [6.594, 1.001, 25.871], [1.854, 4.225, 20.671], [5.293, 7.977, 21.653], [3.06, 0.805, 22.262], [9.192, 9.654, 21.661], [8.226, 6.174, 19.846], [9.401, 1.008, 25.823], [7.364, 3.353, 20.198], [1.791, 8.24, 20.352], [10.701, 6.254, 25.455], [0.449, 9.037, 18.738], [2.788, 4.505, 24.352], [5.452, 9.752, 25.45], [6.918, 2.756, 24.064], [1.673, 9.754, 24.068], [6.508, 5.112, 19.042], [4.846, 8.03, 16.338], [6.598, 4.501, 25.882], [2.995, 2.643, 16.742], [9.446, 2.759, 23.87], [5.45, 6.252, 25.458], [2.784, 1.006, 24.351], [4.197, 2.762, 23.872], [9.104, 6.183, 21.744], [8.039, 8.004, 24.352], [6.678, 10.291, 19.081], [1.669, 6.253, 24.061], [0.602, 9.922, 21.28], [2.618, 4.421, 18.641], [8.259, 7.999, 22.27], [9.273, 2.924, 21.598], [9.405, 4.512, 25.828], [4.201, 9.752, 23.866], [1.668, 2.754, 24.061], [3.07, 9.812, 20.131], [0.589, 6.366, 18.369], [2.94, 4.623, 22.193], [10.313, 7.59, 20.713], [1.827, 0.948, 20.765], [8.317, 9.262, 19.683], [10.7, 9.753, 25.457], [4.195, 6.349, 21.735], [1.349, 8.002, 25.878], [1.344, 1.006, 25.88], [5.45, 2.754, 25.457], [5.25, 3.572, 18.308], [1.348, 4.502, 25.878], [8.19, 4.498, 22.286], [4.157, 8.005, 25.82], [4.396, 9.719, 21.76], [10.699, 2.755, 25.455], [9.369, 7.523, 18.878], [5.872, 10.64, 20.76], [3.736, 9.65, 17.16], [6.924, 9.753, 24.058], [9.447, 6.256, 23.87], [4.063, 0.209, 15.417], [2.758, 8.014, 18.252], [6.043, 4.287, 14.296], [4.555, 1.046, 14.242], [6.811, 8.456, 12.478], [0.786, 2.518, 21.423], [0.661, 10.287, 17.837], [1.106, 0.924, 18.724], [4.642, 6.263, 18.189], [7.959, 8.128, 14.707], [3.801, 2.579, 18.24], [7.974, 3.942, 17.937], [5.139, 2.378, 14.592], [5.642, 4.718, 15.912], [2.369, 6.179, 17.972], [9.428, 10.356, 14.64], [8.654, 9.305, 15.964], [2.448, 6.012, 16.29], [6.886, 6.932, 17.739], [8.121, 2.816, 18.946], [7.635, 3.668, 14.231], [7.482, 1.5, 18.466], [9.393, 7.96, 16.866], [9.835, 10.515, 17.107], [5.329, 8.759, 18.525], [10.511, 4.851, 21.176], [5.453, 7.452, 17.624], [5.486, 5.356, 20.66], [7.226, 9.851, 16.807], [5.665, 0.173, 13.563]]}, "run_times": ["melt and quench of 2 cells with the learned potential PET-MAD, 64 runs (174 atoms): 2,220 to 6,675 s each on 4 vCPUs (AMD EPYC, Intel Xeon).", "r²SCAN relaxation, 128 runs (174 atoms): 137 to 687 s each on 16 vCPUs (AMD EPYC, Intel Xeon).", "HSE06 single point, 4 runs (174 atoms): 412 to 804 s each on 16 vCPUs (AMD EPYC, Intel Xeon)."]}